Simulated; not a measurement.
{"formula": "CuSb(PO4)2", "space_group": "P2_1/m", "property": "effective masses", "method": {"name": "r²SCAN without spin–orbit coupling or phonons, as the bare bands' conductivity masses, averaged over each edge's carriers at 300 K", "program": "The DFT code and BoltzTraP2 26.3.1", "known_error": "We have no test on magnets, whose masses depend strongly on the functional."}, "notes": ["A carrier's mass is the harmonic mean over directions.", "The distance to the next band is the least at one k-point, among the states within 0.1 eV of the edge.", "The masses are averaged over magnetic domains.", "The moments are held in their order, which a real crystal may have lost at 300 K. Another order, even of nearly the same energy, can halve or double a heavy mass.", "The remaining notes are on the crystal's structure and ground state.", "r²SCAN binds monovalent Cu in oxides too weakly against divalent Cu and the metal, by about 0.1 eV for each Cu atom in our test against measurement. So it makes Cu₂O unstable against CuO and Cu, though the real one is stable.", "r²SCAN can choose the wrong magnetic order, or give one to a crystal that really has none."], "caution": "Some of these results are doubtful; see the notes after them.", "structure": {"cell": {"a": 4.844, "b": 6.211, "c": 9.862, "beta": 95.55}, "sites": [["Cu", "2e", 0.1328, 0.25, 0.2084], ["Sb", "2e", 0.4215, 0.25, 0.7051], ["P", "2e", 0.645, 0.25, 0.4067], ["P", "2e", 0.898, 0.25, 0.9026], ["O", "2e", 0.2037, 0.25, 0.8751], ["O", "2e", 0.3304, 0.25, 0.3822], ["O", "2e", 0.7238, 0.25, 0.562], ["O", "2e", 0.8744, 0.25, 0.0534], ["O", "4f", 0.2244, 0.5538, 0.661], ["O", "4f", 0.2698, 0.5601, 0.1729]], "relaxed_in": "r²SCAN", "starting_structure": "a calculated one from the Alexandria database"}, "values": {"electron_mass_mₑ": 0.94, "electron_masses_by_direction_mₑ": {"along b": 0.37, "at 17° from [10−1]": 3.4, "at 21° from [101]": 5.2}, "electron_density_of_states_mass_mₑ": 2.5, "effective_density_of_conduction_states_at_300_K_per_cm3": 1e+20, "distance_to_the_next_conduction_band_of_its_spin_eV": 0.06, "hole_mass_mₑ": 2.0, "hole_masses_by_direction_mₑ": {"along b": 0.86, "along a": 3.4, "normal to the ab plane": 32}, "hole_density_of_states_mass_mₑ": 5.6, "effective_density_of_valence_states_at_300_K_per_cm3": 3.3e+20, "distance_to_the_next_valence_band_of_its_spin_eV": 0.21}, "ground_state": {"method": "r²SCAN", "program": "dft", "energy_above_hull_meV_per_atom": 105, "magnetic_order": "antiferromagnetic"}, "notes_on_the_results": {"notes": ["The gap of these bands, 0.18 eV, is well under HSE06's, 0.99, but HSE06 can overstate the gaps of such compounds, so either may be the nearer.", "The magnetic cell is twice as large as the crystal's primitive cell. That folds the bands, so the next band can be the same one, brought from another wavevector.", "A check of the slopes at some points suggests that the interpolation makes the holes about 10% too light.", "The remaining notes are on the crystal's structure and ground state.", "In its magnetic order, a distortion strains the crystal by up to 0.2% and shifts atoms by up to 0.04 Å, which is averaged out in the structure that is given.", "The ground state's band edges weren't searched for again with spin–orbit coupling, so its gap with that may be too wide.", "Without a U, the gap in r²SCAN of a compound with moments on an open d shell can be several times too narrow."]}, "run_times": {"this_property": ["r²SCAN single point with band energies, 8 runs (48 atoms, 176 k-points, spin-polarised): from 1.8 min (bands at 2 k-points) to 5.2 min (bands at 268 k-points) on 16 vCPUs (AMD EPYC), summing to 30 min.", "BoltzTraP2, band interpolation and Boltzmann transport (48 atoms, 12 bands, 576 irreducible k-points): 10 s on 4 vCPUs (AMD EPYC).", "Together these used 8.0 vCPU-hours."]}}